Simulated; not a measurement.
{"formula": "Mn23B2C4", "space_group": "Imm2", "property": "Bader charges", "method": {"name": "r²SCAN, with Bader's analysis of the density", "program": "our DFT code", "known_error": "In our tests on over 100 crystals, our DFT code's and VASP's mean charges of an element differed by 0.01 e in the median, and by about 0.3 e at most, in perchlorates, where our DFT code's match a calculation with all the electrons."}, "notes": ["Sites are numbered by element in the order of the structure's list, and are given only where an element's atoms differ by 0.05 e or more.", "A Bader charge is not an oxidation state: in a salt it's usually smaller, and in an alloy it also counts how the atoms share the space.", "Our own script averages the atoms' charges, and gives any maximum of the density on a bond between two like atoms of a non-metal or metalloid to those atoms.", "Electrons between the atoms, as in an electride, count as an atom's unless the density has a maximum there.", "The remaining notes are on the crystal's structure and ground state.", "r²SCAN can give a metal moments that are too large, or that the real one lacks, and can choose the wrong order.", "r²SCAN's large moments on Mn made several metals' volumes over 5% too large in our tests."], "caution": "The crystal's structure or ground state is in some doubt; see the notes after the results.", "values": {"mean_charges_e": {"Mn": 0.36, "B": -1.13, "C": -1.53}, "charges_of_unlike_sites_e": {"Mn1": 0.41, "Mn2": 0.28, "Mn3": 0.27, "Mn4": 0.23, "Mn5": 0.35, "Mn6": 0.47, "Mn7": 0.57, "Mn8": 0.29, "Mn9": 0.37, "Mn10": 0.39}, "mean_basin_volumes_Å3": {"Mn": 11.0, "B": 9.6, "C": 9.8}}, "structure": {"cell": {"a": 7.639, "b": 10.823, "c": 7.556}, "sites": [["Mn", "2a", 0, 0, 0], ["Mn", "2a", 0, 0, 0.3098], ["Mn", "2a", 0, 0, 0.6476], ["Mn", "4c", 0.3344, 0, 0.6743], ["Mn", "4d", 0, 0.2451, 0.1646], ["Mn", "4d", 0, 0.3824, 0.9049], ["Mn", "4d", 0, 0.383, 0.4285], ["Mn", "8e", 0.169, 0.1735, 0.4929], ["Mn", "8e", 0.17, 0.1687, 0.8312], ["Mn", "8e", 0.2294, 0.3825, 0.6631], ["B", "4c", 0.2702, 0, 0.39], ["C", "4c", 0.2801, 0, 0.9534], ["C", "4d", 0, 0.2807, 0.6658]], "relaxed_in": "r²SCAN", "starting_structure": "a calculated one from the Materials Project"}, "ground_state": {"method": "r²SCAN", "program": "our DFT code", "energy_above_hull_meV_per_atom": 78, "magnetic_order": "ferrimagnetic", "kind_of_order_is_decided_in_this_method": false}, "notes_on_the_results": {"notes": ["The remaining notes are on the crystal's structure and ground state.", "The magnetic order is undecided, since the lowest states are too close to rank with confidence.", "In its magnetic order, a distortion strains the crystal by up to 0.3% and shifts atoms by up to 0.09 Å, which is averaged out in the structure that is given."]}, "run_times": {"this_property": ["Our DFT code, r²SCAN single point with Bader charges (29 atoms, 300 k-points, spin-polarised): 10 min on 16 vCPUs (Intel Xeon)."]}}